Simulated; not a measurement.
{"formula": "Li4ZnReO6", "space_group": "C2", "property": "electric field gradients and quadrupole couplings", "method": {"name": "r²SCAN", "program": "dft", "known_error": "In our tests on 74 crystals, none a known magnet or with a U, 83 quadrupole couplings lay typically 10% from the measured ones, but small ones can be far off, and in four salts with nearly degenerate d orbitals Fe's Mössbauer splittings were mostly 1.6 to 3 times too large."}, "notes": ["The gradients are for atoms at rest. Vzz is the tensor's principal value of largest size. A coupling is the size of eQVzz/h, for the isotope's tabulated quadrupole moment Q (Stone, IAEA, INDC(NDS)-0833, 2021). A site's number counts its element's sites in the structure's order. The gradients are calculated with harder PAW data than usual, which can change the gradients at elements other than Re by about a tenth.", "Spin–orbit coupling is left out, which can move the gradients at and beside Re. In our tests it moved some heavy elements' by next to nothing, and Bi's in Bi₂Se₃ by over half.", "The gradients are those of the magnetic state, whose order, uneven filling of the orbitals or slight distortion can give a site a gradient or an asymmetry that the structure's symmetry forbids. Where it makes a site's atoms differ, the largest is given. An NQR line leaves out the hyperfine field of that order, which would split it.", "The remaining notes are on the crystal's structure and ground state.", "The magnetic orders were compared without spin–orbit coupling, which is strong on Re, and can change which is lowest.", "r²SCAN can choose the wrong magnetic order, or give one to a crystal that really has none."], "caution": "Some of these results are doubtful; see the notes after them.", "structure": {"cell": {"a": 5.097, "b": 8.951, "c": 5.043, "beta": 109.4}, "sites": [["Li", "2a", 0, 0, 0], ["Li", "2a", 0, 0.314, 0], ["Li", "2a", 0, 0.6767, 0], ["Li", "2b", 0, 0.17, 0.5], ["Zn", "2b", 0, 0.8265, 0.5], ["Re", "2b", 0, 0.4985, 0.5], ["O", "4c", 0.2273, 0.4973, 0.2757], ["O", "4c", 0.2306, 0.6542, 0.7383], ["O", "4c", 0.2357, 0.3439, 0.7382]], "relaxed_in": "r²SCAN", "starting_structure": "a calculated one from the Open Quantum Materials Database"}, "values": {"sites": {"Li1": {"Vzz_1e21_V_per_m2": 0.132, "asymmetry": 0.22, "isotope": "7Li", "quadrupole_coupling_size_MHz": 0.127, "highest_NQR_line_MHz": 0.064}, "Li2": {"Vzz_1e21_V_per_m2": -0.077, "asymmetry": 0.67, "isotope": "7Li", "quadrupole_coupling_size_MHz": 0.075, "highest_NQR_line_MHz": 0.04}, "Li3": {"Vzz_1e21_V_per_m2": -0.083, "asymmetry": 0.4, "isotope": "7Li", "quadrupole_coupling_size_MHz": 0.08, "highest_NQR_line_MHz": 0.041}, "Li4": {"Vzz_1e21_V_per_m2": -0.02, "asymmetry": 0.25, "isotope": "7Li", "quadrupole_coupling_size_MHz": 0.019, "highest_NQR_line_MHz": 0.01}, "Zn": {"Vzz_1e21_V_per_m2": 1.45, "asymmetry": 0.87, "isotope": "67Zn", "quadrupole_coupling_size_MHz": 4.29, "highest_NQR_line_MHz": 1.16}, "Re": {"Vzz_1e21_V_per_m2": 5.24, "asymmetry": 0.04, "Vzz_axis": "at 19° to its shortest bond (to O)", "isotope": "187Re", "quadrupole_coupling_size_MHz": 246, "highest_NQR_line_MHz": 73.7}, "O1": {"Vzz_1e21_V_per_m2": 1.39, "asymmetry": 0.62, "isotope": "17O", "quadrupole_coupling_size_MHz": 0.863, "highest_NQR_line_MHz": 0.243}, "O2": {"Vzz_1e21_V_per_m2": 2.78, "asymmetry": 0.34, "isotope": "17O", "quadrupole_coupling_size_MHz": 1.72, "highest_NQR_line_MHz": 0.505}, "O3": {"Vzz_1e21_V_per_m2": -4.5, "asymmetry": 0.46, "isotope": "17O", "quadrupole_coupling_size_MHz": 2.78, "highest_NQR_line_MHz": 0.804}}}, "ground_state": {"method": "r²SCAN", "program": "dft", "energy_above_hull_meV_per_atom": 56, "magnetic_order": "antiferromagnetic"}, "notes_on_the_results": {"notes": ["By Löwdin's projections, Re's d orbitals hold 4.68 electrons, and dxy + dx²−y² − (dxz + dyz)/2 − dz² is +0.39, with z along the axis of Vzz. These counts move charge from anions to cations, so they compare only between sites with like neighbours, and to about 0.03 electron. A positive imbalance makes Vzz more positive, but uneven p orbitals, which aren't counted, often outweigh it.", "Where the asymmetry is near 1, Vzz's sign and axis say little.", "The remaining notes are on the crystal's structure and ground state.", "Without a U, the gap in r²SCAN of a compound with moments on an open d shell can be several times too narrow."]}, "run_times": {"this_property": ["r²SCAN single point with electric field gradients (24 atoms, 225 k-points, spin-polarised, 800 eV cutoff): 1.9 min on 16 vCPUs (Intel Xeon).", "r²SCAN single point (24 atoms, 225 k-points, spin-polarised): 28 s on 16 vCPUs (Intel Xeon).", "Together these used 38 vCPU-minutes."]}}